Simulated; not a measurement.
{"material": "Ba₀.₅Pb₀.₅SnO₃/SrSnO₃ on SrSnO₃(001)", "family": "junctions of perovskite oxides", "design": {"substrate": "SrSnO3", "face": "001", "first": "Ba0.5Pb0.5SnO3", "second": "SrSnO3"}, "junction": "Ba₀.₅Pb₀.₅SnO₃/SrSnO₃ on SrSnO₃(001)", "structure": "perovskite", "substrate": "SrSnO₃", "face": "(001)", "method": {"program": "dft", "version": "0.2.0 for most permittivities and relaxations of superlattices", "settings": "PAW at 520 eV. Each layer is relaxed in r²SCAN as a strained bulk crystal. Its band edges are those of a dielectric-dependent hybrid, which is PBE0 with its share of exact exchange set once to the inverse of the layer's electronic permittivity in r²SCAN. r²SCAN adds the shifts from a finer k-mesh and from spin–orbit coupling. The potentials at the atoms of an r²SCAN superlattice line up the two layers, whose middles are held while the interfaces relax, and the barriers are the mean of its two interfaces'."}, "check_against_measurements": {"summary": "The barrier for holes was compared with five measured junctions (Schafranek et al., 2011; Treske et al., 2015; Baniecki et al., 2017; Kim et al., 2019; Hoffmann et al., 2026), which are too few for a verdict. Two of the five are photoemission values that their authors think 0.3 and 0.4 eV too small, and two more junctions were left out since laboratories disagree. Its mean error was 0.58 eV in a value, more than the measured values' mean size of 0.34 eV, and 0.43 eV in a change between two junctions, which beats predicting no change (0.73 eV) only through one of the five. Two barriers calculated as 1.1 eV were measured as 0.16 and 0.30 eV, and one calculated as −0.54 eV as 0.15 eV. HSE06, which hadn't been chosen beforehand, did better on the same five, with 0.37 eV in a value and 0.16 eV in a change. The barrier for electrons did worse than predicting no change, with a mean error of 1.2 eV on six junctions, whose values were derived from valence offsets and gaps, or from tunnelling fits that their authors call underestimates (Kim et al., 2017 and 2019; Cho et al., 2021). Alloys and the gaps are unchecked.", "properties": {"barrier for holes": {"bar": "missed, with too few cases, an error in a change of 0.43 eV, against a bar of 0.35 and 0.73 for predicting no change, and an error in a value of 0.58 eV, against a bar of 0.17", "least_change_taken_as_resolved": "0.75 eV"}}, "failed": {"barrier for electrons": "an error in a change of 0.83 eV, against a bar of 0.13 and 0.27 for predicting no change"}}, "warnings": "An alloy is one small ordered cell, the interfaces are undoped, and the atoms don't vibrate. Whether a layer could be grown, or would relax its strain, separate or take another structure, is untested. Each bulk layer keeps a centre of inversion, so a ferroelectric is calculated unpolarised. The superlattice's free planes can polarise. In five junctions with a titanate, barring their moves in the plane changed the r²SCAN line-up by up to 0.05 eV. Relaxed in the DFT code's r²SCAN, eleven alloys' lattice constants lay from 0.1% below to 0.8% above the interpolated ones, so an alloy's strains can be out by that much. Two B cations in equal amounts are in rock-salt order, whose gap may be far from a random alloy's. The layers share an AO plane at one interface and a BO₂ plane at the other, and the barriers are the mean of the two. Those planes leave no charge even where the cations' valences differ, so any electron gas is left out.", "definitions": "The barrier for electrons is the second layer's conduction edge less the first's, and that for holes is the first's valence edge less the second's. Of the four methods, the last is the result, and the only one that the check against measurements speaks of. The substrate only sets the lattice in the plane. Strain is positive under tension, against a lattice that in an alloy is interpolated linearly between calculated ones.", "barriers_from_the_first_layer_into_the_second_eV": {"r²SCAN": {"electrons": 0.413, "holes": 0.091}, "HSE06": {"electrons": 0.394, "holes": 0.353}, "dielectric-dependent hybrid": {"electrons": 0.533, "holes": 0.617}, "that hybrid with spin–orbit coupling": {"electrons": 0.547, "holes": 0.622}}, "calculated_alignment": "straddling (type I)", "layers": [{"material": "Ba₀.₅Pb₀.₅SnO₃", "is_an_ordered_model_of_an_alloy": true, "strains_along_the_cell_vectors_in_the_plane_percent": [-1.34, -1.34], "principal_strains_in_the_plane_percent": [-1.34, -1.34], "strain_along_the_growth_percent": 1.63, "mean_bonds_A": {"Sn–O": 2.058}, "mean_B_O_B_angles_degrees": {"in the plane": 164.5, "across the plane": 172.8}, "electronic_permittivity_r2scan": 4.89, "share_of_exact_exchange": 0.205, "orbitals_of_the_edges_r2scan": {"valence": {"O 2s": 0.005, "O 2p": 0.735, "Sn 5p": 0.013, "Pb 6s": 0.242}, "conduction": {"O 2s": 0.177, "O 2p": 0.17, "Sn 5s": 0.611, "Ba 6s": 0.013, "Pb 6s": 0.025}}, "gap_eV": {"r²SCAN": 2.127, "HSE06": 2.795, "dielectric-dependent hybrid": 3.127, "that hybrid with spin–orbit coupling": 3.112}, "structure_before_relaxing_A": {"symbols": ["O", "O", "O", "O", "O", "O", "O", "O", "O", "O", "O", "O", "Sn", "Sn", "Sn", "Sn", "Ba", "Pb", "Ba", "Pb"], "cell": [[5.723, 0.0, 0.0], [0.0, 5.723, 0.0], [0.0, 0.0, 8.269899]], "positions": [[1.287675, 1.573825, -0.206769], [4.149175, 1.287675, 0.206769], [1.573825, 4.435325, -0.206769], [4.435325, 4.149175, 0.206769], [0.28612, 0.0, 2.067475], [2.57538, 2.8615, 2.067475], [1.573825, 1.287675, 4.341718], [4.435325, 1.573825, 3.92818], [1.287675, 4.149175, 4.341718], [4.149175, 4.435325, 3.92818], [-0.28612, 0.0, 6.202424], [3.14762, 2.8615, 6.202424], [0.0, 0.0, 0.0], [2.8615, 2.8615, 0.0], [0.0, 0.0, 4.134949], [2.8615, 2.8615, 4.134949], [2.8615, 0.0, 2.067475], [0.0, 2.8615, 2.067475], [2.8615, 0.0, 6.202424], [0.0, 2.8615, 6.202424]]}, "structure_after_relaxing_A": {"symbols": ["O", "O", "O", "O", "O", "O", "O", "O", "O", "O", "O", "O", "Sn", "Sn", "Sn", "Sn", "Ba", "Pb", "Ba", "Pb"], "cell": [[5.723, 0.0, 0.0], [0.0, 5.723, 0.0], [0.0, -0.028694, 8.336877]], "positions": [[1.232303, 1.602199, 8.277528], [4.106982, 1.247757, 0.045013], [1.616018, 4.446549, 8.291864], [4.490697, 4.092107, 0.059349], [0.074239, -0.007173, 2.084219], [2.671756, 2.854327, 2.084219], [1.616018, 1.23341, 4.213451], [4.490697, 1.616546, 4.109089], [1.232303, 4.07776, 4.227788], [4.106982, 4.460896, 4.123426], [5.648761, -0.02152, 6.252658], [3.051244, 2.83998, 6.252658], [0.0, -0.0, -0.0], [2.8615, 2.8615, 0.0], [0.0, -0.014347, 4.168439], [2.8615, 2.847153, 4.168439], [2.875764, -0.007173, 2.084219], [0.115346, 2.854327, 2.084219], [2.847236, -0.02152, 6.252658], [-0.115346, 2.83998, 6.252658]]}}, {"material": "SrSnO₃", "is_an_ordered_model_of_an_alloy": false, "strains_along_the_cell_vectors_in_the_plane_percent": [0.0, 0.0], "principal_strains_in_the_plane_percent": [0.0, 0.0], "strain_along_the_growth_percent": -0.06, "mean_bonds_A": {"Sn–O": 2.06}, "mean_B_O_B_angles_degrees": {"in the plane": 158.3, "across the plane": 158.1}, "electronic_permittivity_r2scan": 3.98, "share_of_exact_exchange": 0.251, "orbitals_of_the_edges_r2scan": {"valence": {"O 2p": 0.992, "Sr 4p": 0.006}, "conduction": {"O 2s": 0.236, "O 2p": 0.208, "Sn 5s": 0.456, "Sr 4s": 0.007, "Sr 5s": 0.092}}, "gap_eV": {"r²SCAN": 2.631, "HSE06": 3.542, "dielectric-dependent hybrid": 4.276, "that hybrid with spin–orbit coupling": 4.281}, "structure_before_relaxing_A": {"symbols": ["O", "O", "O", "O", "O", "O", "O", "O", "O", "O", "O", "O", "Sn", "Sn", "Sn", "Sn", "Sr", "Sr", "Sr", "Sr"], "cell": [[5.723, 0.0, 0.0], [0.0, 5.723, 0.0], [0.0, 0.0, 8.094]], "positions": [[1.287675, 1.573825, -0.202339], [4.149175, 1.287675, 0.202339], [1.573825, 4.435325, -0.202339], [4.435325, 4.149175, 0.202339], [0.286166, 0.0, 2.0235], [2.575334, 2.8615, 2.0235], [1.287675, 1.573825, 4.249339], [4.149175, 1.287675, 3.844661], [1.573825, 4.435325, 4.249339], [4.435325, 4.149175, 3.844661], [-0.286166, 0.0, 6.0705], [3.147666, 2.8615, 6.0705], [0.0, 0.0, 0.0], [2.8615, 2.8615, 0.0], [0.0, 0.0, 4.047], [2.8615, 2.8615, 4.047], [2.8615, 0.0, 2.0235], [0.0, 2.8615, 2.0235], [2.8615, 0.0, 6.0705], [0.0, 2.8615, 6.0705]]}, "structure_after_relaxing_A": {"symbols": ["O", "O", "O", "O", "O", "O", "O", "O", "O", "O", "O", "O", "Sn", "Sn", "Sn", "Sn", "Sr", "Sr", "Sr", "Sr"], "cell": [[5.723, 0.0, 0.0], [0.0, 5.723, 0.0], [0.0, 0.0, 8.089537]], "positions": [[1.243903, 1.615774, 7.803698], [4.105403, 1.245726, 0.285839], [1.617597, 4.477274, 7.803698], [4.479097, 4.107226, 0.285839], [0.38416, 0.076092, 2.022384], [2.47734, 2.937592, 2.022384], [1.243903, 1.615774, 4.330608], [4.105403, 1.245726, 3.758929], [1.617597, 4.477274, 4.330608], [4.479097, 4.107226, 3.758929], [5.33884, -0.076092, 6.067153], [3.24566, 2.785408, 6.067153], [0.0, 0.0, -0.0], [2.8615, 2.8615, -0.0], [-0.0, 0.0, 4.044769], [2.8615, 2.8615, 4.044769], [2.892675, -0.151391, 2.022384], [-0.031175, 2.710109, 2.022384], [2.830325, 0.151391, 6.067153], [0.031175, 3.012891, 6.067153]]}}], "superlattice": {"thicknesses_A": {"Ba₀.₅Pb₀.₅SnO₃": 22.9, "SrSnO₃": 26.3}, "atoms_held": [1, 3, 6, 8, 11, 14, 17, 20, 23, 26, 29, 31, 34, 36, 39, 42, 45, 48, 51, 53, 56, 59, 63, 66, 70, 73, 76, 79, 82, 85, 89, 92, 95, 98, 102, 105, 108, 111, 115, 118], "structure_before_relaxing_A": {"symbols": ["O", "O", "O", "O", "O", "O", "O", "O", "O", "O", "O", "O", "O", "O", "O", "O", "O", "O", "O", "O", "O", "O", "O", "O", "O", "O", "O", "O", "O", "O", "O", "O", "O", "Sn", "Sn", "Sn", "Sn", "Sn", "Sn", "Sn", "Sn", "Sn", "Sn", "Sn", "Ba", "Ba", "Ba", "Pb", "Pb", "Pb", "Ba", "Ba", "Pb", "Pb", "Pb", "O", "O", "O", "O", "O", "O", "O", "O", "O", "O", "O", "O", "O", "O", "O", "O", "O", "O", "O", "O", "O", "O", "O", "O", "O", "O", "O", "O", "O", "O", "O", "O", "O", "O", "O", "O", "O", "O", "O", "Sn", "Sn", "Sn", "Sn", "Sn", "Sn", "Sn", "Sn", "Sn", "Sn", "Sn", "Sn", "Sn", "Sr", "Sr", "Sr", "Sr", "Sr", "Sr", "Sr", "Sr", "Sr", "Sr", "Sr", "Sr", "Sr"], "cell": [[5.723, 0.0, 0.0], [0.0, 5.723, 0.0], [0.0, -0.078908, 49.217407]], "positions": [[1.232303, 1.551984, 49.158058], [1.232303, 1.602199, 8.277528], [1.232303, 1.573505, 16.614405], [4.106982, 1.219063, 8.38189], [4.106982, 1.190369, 16.718767], [1.616018, 4.396334, 49.172394], [1.616018, 4.446549, 8.291864], [1.616018, 4.417855, 16.628741], [4.490697, 4.063413, 8.396226], [4.490697, 4.034719, 16.733103], [0.074239, 5.715827, 2.084219], [0.074239, 5.687133, 10.421096], [0.074239, 5.658439, 18.757973], [2.671756, 2.854327, 2.084219], [2.671756, 2.825633, 10.421096], [2.671756, 2.796939, 18.757973], [1.616018, 1.23341, 4.213451], [1.616018, 1.204716, 12.550328], [1.616018, 1.176022, 20.887205], [4.490697, 1.616546, 4.109089], [4.490697, 1.587852, 12.445966], [4.490697, 1.559158, 20.782843], [1.232303, 4.07776, 4.227788], [1.232303, 4.049066, 12.564665], [1.232303, 4.020372, 20.901542], [4.106982, 4.460896, 4.123426], [4.106982, 4.432202, 12.460303], [4.106982, 4.403508, 20.79718], [5.648761, 5.70148, 6.252658], [5.648761, 5.672786, 14.589535], [3.051244, 2.83998, 6.252658], [3.051244, 2.811286, 14.589535], [3.051244, 2.782592, 22.926412], [0.0, -0.0, -0.0], [0.0, 5.694306, 8.336877], [0.0, 5.665612, 16.673754], [2.8615, 2.832806, 8.336877], [2.8615, 2.804112, 16.673754], [0.0, 5.708653, 4.168439], [0.0, 5.679959, 12.505316], [0.0, 5.651265, 20.842193], [2.8615, 2.847153, 4.168439], [2.8615, 2.818459, 12.505316], [2.8615, 2.789765, 20.842193], [2.875764, 5.715827, 2.084219], [2.875764, 5.687133, 10.421096], [2.875764, 5.658439, 18.757973], [0.115346, 2.854327, 2.084219], [0.115346, 2.825633, 10.421096], [0.115346, 2.796939, 18.757973], [2.847236, 5.70148, 6.252658], [2.847236, 5.672786, 14.589535], [5.607654, 2.83998, 6.252658], [5.607654, 2.811286, 14.589535], [5.607654, 2.782592, 22.926412], [1.243903, 1.536866, 24.662957], [1.243903, 1.536866, 32.752494], [1.243903, 1.536865, 40.842031], [4.105403, 1.166817, 25.234635], [4.105403, 1.166817, 33.324172], [4.105403, 1.166818, 41.413709], [4.105403, 1.245726, 0.285839], [1.617597, 4.398366, 24.662957], [1.617597, 4.398366, 32.752494], [1.617597, 4.398366, 40.842031], [4.479097, 4.028318, 25.234635], [4.479097, 4.028318, 33.324172], [4.479097, 4.028318, 41.413709], [4.479097, 4.107226, 0.285839], [0.38416, -0.002817, 26.97118], [0.38416, -0.002817, 35.060717], [0.38416, -0.002817, 43.150254], [2.47734, 2.858684, 26.97118], [2.47734, 2.858684, 35.060717], [2.47734, 2.858684, 43.150254], [1.243903, 1.536865, 29.279404], [1.243903, 1.536865, 37.368941], [1.243903, 1.536865, 45.458478], [4.105403, 1.166817, 28.707725], [4.105403, 1.166817, 36.797262], [4.105403, 1.166817, 44.886799], [1.617597, 4.398366, 29.279404], [1.617597, 4.398366, 37.368941], [1.617597, 4.398366, 45.458478], [4.479097, 4.028318, 28.707725], [4.479097, 4.028318, 36.797262], [4.479097, 4.028318, 44.886799], [5.33884, 5.568, 22.926412], [5.33884, 5.568, 31.015949], [5.33884, 5.568, 39.105486], [5.33884, 5.568, 47.195023], [3.24566, 2.7065, 31.015949], [3.24566, 2.7065, 39.105486], [3.24566, 2.706499, 47.195023], [0.0, 5.644092, 24.948796], [0.0, 5.644092, 33.038333], [0.0, 5.644092, 41.12787], [2.8615, 2.782592, 24.948796], [2.8615, 2.782592, 33.038333], [2.8615, 2.782592, 41.12787], [2.8615, 2.8615, -0.0], [0.0, 5.644092, 28.993565], [0.0, 5.644092, 37.083102], [0.0, 5.644092, 45.172639], [2.8615, 2.782592, 28.993565], [2.8615, 2.782592, 37.083102], [2.8615, 2.782592, 45.172639], [2.892675, 5.492701, 26.97118], [2.892675, 5.4927, 35.060717], [2.892675, 5.4927, 43.150254], [5.691825, 2.631201, 26.97118], [5.691825, 2.631201, 35.060717], [5.691825, 2.631201, 43.150254], [2.830325, 0.072482, 22.926412], [2.830325, 0.072482, 31.015949], [2.830325, 0.072482, 39.105486], [2.830325, 0.072482, 47.195023], [0.031175, 2.933982, 31.015949], [0.031175, 2.933982, 39.105486], [0.031175, 2.933982, 47.195023]]}, "structure_after_relaxing_A": {"symbols": ["O", "O", "O", "O", "O", "O", "O", "O", "O", "O", "O", "O", "O", "O", "O", "O", "O", "O", "O", "O", "O", "O", "O", "O", "O", "O", "O", "O", "O", "O", "O", "O", "O", "Sn", "Sn", "Sn", "Sn", "Sn", "Sn", "Sn", "Sn", "Sn", "Sn", "Sn", "Ba", "Ba", "Ba", "Pb", "Pb", "Pb", "Ba", "Ba", "Pb", "Pb", "Pb", "O", "O", "O", "O", "O", "O", "O", "O", "O", "O", "O", "O", "O", "O", "O", "O", "O", "O", "O", "O", "O", "O", "O", "O", "O", "O", "O", "O", "O", "O", "O", "O", "O", "O", "O", "O", "O", "O", "O", "Sn", "Sn", "Sn", "Sn", "Sn", "Sn", "Sn", "Sn", "Sn", "Sn", "Sn", "Sn", "Sn", "Sr", "Sr", "Sr", "Sr", "Sr", "Sr", "Sr", "Sr", "Sr", "Sr", "Sr", "Sr", "Sr"], "cell": [[5.723, 0.0, 0.0], [0.0, 5.723, 0.0], [0.0, -0.078908, 49.217407]], "positions": [[1.25157, 1.541422, 49.009698], [1.232303, 1.602199, 8.277528], [1.24622, 1.561518, 16.621229], [4.106982, 1.219063, 8.38189], [4.116226, 1.199574, 16.741215], [1.627243, 4.415863, 49.014515], [1.616018, 4.446549, 8.291864], [1.608959, 4.412202, 16.605068], [4.490697, 4.063413, 8.396226], [4.486466, 4.041836, 16.7227], [0.140624, 5.844889, 2.085951], [0.074239, 5.687133, 10.421096], [0.099148, 5.504663, 18.762625], [2.606444, 2.832112, 2.082035], [2.671756, 2.825633, 10.421096], [2.649362, 2.842307, 18.765167], [1.597955, 1.242244, 4.269262], [1.616018, 1.204716, 12.550328], [1.648841, 1.151248, 20.977106], [4.45367, 1.586745, 4.094874], [4.490697, 1.587852, 12.445966], [4.518625, 1.591204, 20.638693], [1.239708, 4.094289, 4.235187], [1.232303, 4.049066, 12.564665], [1.240935, 4.036679, 20.987023], [4.12741, 4.434232, 4.07642], [4.106982, 4.432202, 12.460303], [4.054226, 4.466764, 20.839869], [5.630216, 5.559041, 6.253879], [5.648761, 5.672786, 14.589535], [3.055784, 2.874147, 6.251339], [3.051244, 2.811286, 14.589535], [3.145787, 2.666112, 22.899218], [-0.009686, 0.009188, 0.007685], [0.0, 5.694306, 8.336877], [0.003195, 5.673946, 16.67272], [2.8615, 2.832806, 8.336877], [2.858688, 2.809083, 16.678124], [-0.000178, 5.711939, 4.166083], [0.0, 5.679959, 12.505316], [-0.007004, 5.659687, 20.847425], [2.844621, 2.845392, 4.166496], [2.8615, 2.818459, 12.505316], [2.876988, 2.801353, 20.849288], [2.868052, 5.701259, 2.076629], [2.875764, 5.687133, 10.421096], [2.871763, 5.685641, 18.773639], [0.05531, 2.76504, 2.117009], [0.115346, 2.825633, 10.421096], [0.100468, 2.917667, 18.733937], [2.850215, 5.711581, 6.25016], [2.847236, 5.672786, 14.589535], [5.613905, 2.964341, 6.261358], [5.607654, 2.811286, 14.589535], [5.67406, 2.678157, 22.877087], [1.207983, 1.563653, 24.7589], [1.243903, 1.536866, 32.752494], [1.242941, 1.538415, 40.837513], [4.084547, 1.132244, 25.193478], [4.105403, 1.166817, 33.324172], [4.103142, 1.166525, 41.41007], [4.094101, 1.242351, 0.105051], [1.68047, 4.449495, 24.704579], [1.617597, 4.398366, 32.752494], [1.618026, 4.40054, 40.846615], [4.494584, 4.001047, 25.148959], [4.479097, 4.028318, 33.324172], [4.479444, 4.028734, 41.414218], [4.514268, 4.082992, 0.237446], [0.352888, -0.04087, 26.967016], [0.38416, -0.002817, 35.060717], [0.37542, 0.011469, 43.147921], [2.506546, 2.863586, 26.967608], [2.47734, 2.858684, 35.060717], [2.481142, 2.847258, 43.147196], [1.238857, 1.53607, 29.256137], [1.243903, 1.536865, 37.368941], [1.230825, 1.549662, 45.460597], [4.100523, 1.156811, 28.707482], [4.105403, 1.166817, 36.797262], [4.092418, 1.159462, 44.923369], [1.621677, 4.397787, 29.27675], [1.617597, 4.398366, 37.368941], [1.628939, 4.416738, 45.423737], [4.486139, 4.014146, 28.716648], [4.479097, 4.028318, 36.797262], [4.482693, 4.024603, 44.888916], [5.458772, 5.81274, 22.895197], [5.341548, 5.569403, 31.015473], [5.33884, 5.568, 39.105486], [5.389, 5.545428, 47.195383], [3.241791, 2.699919, 31.015528], [3.24566, 2.7065, 39.105486], [3.192326, 2.765199, 47.193174], [0.012632, 5.614861, 24.937479], [0.0, 5.644092, 33.038333], [-0.001292, 5.646333, 41.126588], [2.848241, 2.768695, 24.939984], [2.8615, 2.782592, 33.038333], [2.861471, 2.782923, 41.126245], [2.877792, 2.878521, 0.008099], [-0.003997, 5.636421, 28.992228], [0.0, 5.644092, 37.083102], [0.003089, 5.64331, 45.170376], [2.864307, 2.779685, 28.992411], [2.8615, 2.782592, 37.083102], [2.852605, 2.788794, 45.169587], [2.880649, 5.494231, 26.964671], [2.892675, 5.4927, 35.060717], [2.89113, 5.495991, 43.15325], [5.692485, 2.621586, 26.95725], [5.691825, 2.631201, 35.060717], [5.691773, 2.633776, 43.152777], [2.880051, -0.038449, 22.893655], [2.830438, 0.070683, 31.015549], [2.830325, 0.072482, 39.105486], [2.842127, 0.067598, 47.187106], [0.031626, 2.929883, 31.011364], [0.031175, 2.933982, 39.105486], [0.011358, 2.916821, 47.22218]]}}, "run_times": ["r²SCAN relaxation of a strained layer in the DFT code, 4 runs (20 atoms): 24 to 103 s each on 16 vCPUs (AMD EPYC, Intel Xeon).", "r²SCAN bands and permittivity of a strained layer in the DFT code, 2 runs (20 atoms): 63 to 110 s each on 16 vCPUs (AMD EPYC, Intel Xeon).", "r²SCAN, HSE06, dielectric-dependent hybrid and spin–orbit levels of a strained layer in the DFT code, 2 runs (20 atoms): 184 to 218 s each on 16 vCPUs (Intel Xeon).", "r²SCAN relaxation of the superlattice (120 atoms): 356 s on 16 vCPUs (Intel Xeon)."]}